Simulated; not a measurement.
{"formula": "MnBPO", "space_group": "Pmc2_1", "property": "altermagnetism and spin splitting", "method": {"name": "r²SCAN", "program": "dft", "known_error": "Its classing of a given order agreed with a second analysis for all 137 antiferromagnets in our tests, so it is as sure as the calculated order and structure."}, "notes": ["The remaining notes are on the crystal's structure and ground state.", "r²SCAN can give a metal moments that are too large, or that the real one lacks, and can choose the wrong order."], "caution": "The crystal's structure or ground state is in some doubt; see the notes after the results.", "values": {"is_altermagnet": false, "largest_spin_moment_within_a_sphere_μB": 3.96, "best_other_order_less_best_altermagnet_meV_per_magnetic_atom": -74}, "structure": {"cell": {"a": 3.309, "b": 6.489, "c": 4.649}, "sites": [["Mn", "2a", 0, 0.1471, 0], ["B", "2b", 0.5, 0.3999, 0.4023], ["P", "2a", 0, 0.2335, 0.5047], ["O", "2b", 0.5, 0.4098, 0.0722]], "relaxed_in": "r²SCAN", "starting_structure": "a calculated one from the Open Quantum Materials Database"}, "ground_state": {"method": "r²SCAN", "program": "dft", "energy_above_hull_meV_per_atom": 394, "magnetic_order": "antiferromagnetic"}, "notes_on_the_results": {"notes": ["In the calculated order, spins are opposed in all of the Mn–Mn pairs at 3.01 Å and in all at 3.31 Å. The real crystal's pattern can be another.", "It isn't an altermagnet, since a translation takes one spin's atoms to the other's, which makes the two spins' bands the same at every k-point. Of the orders that were searched, the best altermagnet lies 74 meV per Mn higher. That compares the best order of each sort on the structure and k-points of the search's rougher runs, and so leaves out what each gains by relaxing.", "The remaining notes are on the crystal's structure and ground state.", "The ground state's bands, in r²SCAN, touch or overlap only slightly, and that functional can close a real gap."]}}